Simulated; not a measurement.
{"formula": "Sr2Pd8P", "space_group": "Amm2", "property": "relaxed structure and formation energy", "method": {"name": "r²SCAN", "program": "dft", "known_error": "On alloys and other crystals with few anions or none in our tests, it missed measured formation enthalpies by 0.05 eV per atom and volumes by 1.5% on average. Its competing phases and elements may have used any of our builds. Put on one zero, their energies agreed within 0.13 meV per atom in nine of ten, but about one magnetic run in fifty ended in another state."}, "notes": ["A learned potential took the relaxation's first steps, and DFT finished it. No distortion of lower symmetry was looked for, except any that an order of spins or orbitals brings, so the crystal may be unstable against one.", "The hull is built from a list of measured and predicted phases of these elements, in the same method. Most of those were relaxed by a learned potential and then loosely by DFT, which in a few left the potential's cell as it was.", "In our tests the cohesive energies of 22 transition metals missed by 0.4 eV per atom on average, and a compound carries its elements' errors in proportion.", "The states at the Fermi level are averaged over about 0.1 eV.", "A label such as Pd1 counts that element's sites, in the structure's order.", "The formation energy is relative to fcc Sr (ferromagnetic in r²SCAN, unlike the real metal; the moments lower that metal by about 8 meV per Sr atom), fcc Pd (ferromagnetic in r²SCAN, unlike the real metal; the moments lower that metal by about 10 meV per Pd atom) and black P (measured enthalpies usually start from red P or else from white P, which lies higher).", "Our list of phases has no other structure of this formula, so none was compared."], "values": {"formation_energy_eV_per_atom": -0.615, "energy_above_hull_meV_per_atom": 0, "cohesive_energy_eV_per_atom": 4.23, "band_gap_eV": 0.0, "states_at_fermi_level_per_eV_per_atom": 0.43, "unenhanced_sommerfeld_coefficient_mJ_per_K2_per_mol_of_atoms": 1.01, "density_g_per_cm3": 8.58, "volume_Å3_per_atom": 18.61, "magnetic_order": "none", "dimensions_of_bonding": 3, "is_polar": true, "nearest_neighbours_Å": {"Pd–P": 2.26, "Pd–Pd": 2.66, "Sr–Pd": 3.05}, "neighbours": {"Sr": "15 Pd at 3.05 to 3.47 Å and 2 P at 3.43 Å", "Pd1": "2 P at 2.40 Å (129° apart), 6 Pd (4 at 2.94 and 2 at 2.95 Å) and 4 Sr (2 at 3.37 and 2 at 3.47 Å)", "Pd2": "1 P at 2.28 Å, 4 Pd (2 at 2.78 and 2 at 2.95 Å) and 4 Sr at 3.13 Å [1 more P at 3.04 Å]", "Pd3": "8 Pd (6 at 2.66 to 2.73 and 2 at 3.10 Å) and 3 Sr (1 at 3.05, 1 at 3.06 and 1 at 3.09 Å)", "Pd4": "1 P at 2.26 Å, 7 Pd at 2.73 to 2.94 Å and 4 Sr (2 at 3.43 and 2 at 3.44 Å)", "Pd5": "8 Pd at 2.66 to 2.80 Å and 4 Sr (2 at 3.42 and 2 at 3.43 Å) [icosahedron]", "P": "5 Pd (2 at 2.26, 1 at 2.28 and 2 at 2.40 Å) and 4 Sr at 3.43 Å"}, "lowest_mixture_of_other_formulas": [{"formula": "Sr2Pd7", "space_group": "R-3m", "share_of_atoms": 0.584, "formation_energy_eV_per_atom": -0.489, "structure_is_from": "Alexandria"}, {"formula": "SrPd6P2", "space_group": "Pa-3", "share_of_atoms": 0.351, "formation_energy_eV_per_atom": -0.739, "structure_is_by_analogy": true}, {"formula": "SrPd3P", "space_group": "I4_1md", "share_of_atoms": 0.065, "formation_energy_eV_per_atom": -0.86, "structure_is_from": "OQMD"}], "energy_above_that_mixture_meV_per_atom": -15}, "structure": {"cell": {"a": 4.335, "b": 17.748, "c": 5.322}, "sites": [["Sr", "4d", 0, 0.1207, 0], ["Pd", "2a", 0, 0, 0.4881], ["Pd", "2b", 0.5, 0, 0.8652], ["Pd", "4d", 0, 0.2051, 0.4985], ["Pd", "4e", 0.5, 0.1115, 0.4988], ["Pd", "4e", 0.5, 0.2505, 0.2499], ["P", "2b", 0.5, 0, 0.2939]], "relaxed_in": "r²SCAN", "before_relaxation": {"source": "a guess, made by putting other elements into another crystal's structure, and relaxing or resizing it with learned potentials", "space_group": "Amm2", "cell": {"a": 4.329, "b": 17.642, "c": 5.346}, "sites": [["Sr", "4d", 0, 0.1203, 0], ["Pd", "2a", 0, 0, 0.483], ["Pd", "2b", 0.5, 0, 0.8589], ["Pd", "4d", 0, 0.2034, 0.5002], ["Pd", "4e", 0.5, 0.112, 0.4989], ["Pd", "4e", 0.5, 0.2494, 0.2469], ["P", "2b", 0.5, 0, 0.2876]]}}, "notes_on_the_results": {"notes": ["The relaxed crystal is itself among the listed phases, one built by analogy with a form of La₂Pd₈P.", "No lower state came from starting with parallel or opposed spins."]}, "run_times": {"relaxation_and_ground_state": ["The learned potential PET-MAD, first guess at the structure, which DFT may not use (11 atoms): 17 s on 4 vCPUs (AMD EPYC).", "r²SCAN single point, 8 runs (11 atoms): from 17 s (160 k-points, light settings) to 44 s (448 k-points) on 4 vCPUs (AMD EPYC), summing to 4.0 min.", "r²SCAN single point, 4 runs (spin-polarised, light settings): from 14 s (11 atoms, 168 k-points) to 29 s (22 atoms, 80 k-points) on 16 vCPUs, summing to 86 s.", "r²SCAN relaxation (11 atoms, 224 k-points, 5 steps): 14 s on 16 vCPUs (AMD EPYC).", "r²SCAN single point with band energies (11 atoms, 240 k-points, bands at 202 k-points): 26 s on 16 vCPUs (AMD EPYC).", "Together these used 51 vCPU-minutes."]}}